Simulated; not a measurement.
{"formula": "ScPtCuSn", "space_group": "F-43m", "property": "Mössbauer parameters", "of": {"nucleus": "119Sn"}, "method": {"name": "r²SCAN", "program": "dft", "known_error": "In our tests its isomer shifts missed 27 measured ones by 0.12 mm/s on average, and its splittings were typically a quarter off, and too large for tin(II)."}, "notes": ["The parameters are for atoms at rest. Velocities are for the γ ray of 23.87 keV.", "The isomer shift is against CaSnO₃ or SnO₂, from the density at the nucleus by a straight line that is fitted to the measured shifts of 27 sites. How well it ranks similar crystals hasn't been tested.", "The values leave out spin–orbit coupling."], "structure": {"cell": {"a": 6.476}, "sites": [["Sc", "4a", 0, 0, 0], ["Pt", "4c", 0.25, 0.25, 0.25], ["Cu", "4d", 0.75, 0.75, 0.75], ["Sn", "4b", 0.5, 0.5, 0.5]], "relaxed_in": "r²SCAN", "starting_structure": "a calculated one from the Open Quantum Materials Database"}, "values": {"sites": {"Sn": {"isomer_shift_mm_per_s": 1.34, "quadrupole_splitting_mm_per_s": 0}}}, "ground_state": {"method": "r²SCAN", "program": "dft", "energy_above_hull_meV_per_atom": 128, "magnetic_order": "none"}, "notes_on_the_results": {"notes": ["By Löwdin's projections, Sn's valence shell holds 1.40 s and 3.31 p electrons. These counts move charge from anions to cations, so they compare only between sites with like neighbours, and to about 0.03 electron. In a few test crystals an s electron was worth about +3.6 mm/s of shift, and a p electron −0.4."]}, "run_times": {"this_property": ["r²SCAN single point with electric field gradients, 2 runs (4 atoms): 15 s (18×18×18 k-mesh) and 32 s (25×25×25 k-mesh) on 4 vCPUs (AMD EPYC).", "r²SCAN single point (4 atoms, 15×15×15 k-mesh): 14 s on 4 vCPUs (AMD EPYC).", "Together these used 4.1 vCPU-minutes."]}}